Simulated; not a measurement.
{"formula": "MgZrCdTl", "space_group": "Pmmm", "property": "orbital make-up of the electronic states", "method": {"name": "r²SCAN, with Löwdin's projections of the states", "program": "our DFT code", "known_error": "In our tests on 61 crystals, our DFT code and VASP agreed within 0.05 eV on a centre and 1 point on a share nine times in ten, but another choice of orbitals often changes a share by 10 to 60% of itself, and typically moves a centre by 0.1 eV, or by 0.3 for an early metal's d and 0.7 for a metal's p."}, "notes": ["Our DFT code projects the states on free atoms' orbitals, made orthogonal by Löwdin's method, and our own script averages over energy, so counts and shares are approximate.", "A shell's centre is the mean energy of the middle 80% of its filled states, over all its element's atoms, and its marks are the means around their 10% and 90% points. Its count includes its share of the bonds, so a formally empty shell has one too.", "In our tests against measurement (in arXiv:1505.05245 and arXiv:2007.11150), r²SCAN put the d states of Zn and Cd 1.6 to 3.2 eV too high.", "Energies are from the Fermi level, and states are counted down to −17 eV. A shell may have gaps between its marks, so its centre is a mean and needn't be a level. Weight in a distant band can pull a mark far out, and the centre too.", "Densities of states are of both spins, and are converged to about 5%, except beside narrow peaks and in dips. Those at the Fermi level are averaged over about 0.1 eV, so beside a steep edge they take in its tail.", "The rest of the states lies in shells that aren't named, such as most elements' outer s, or in no orbital, as between the atoms. Most metals' empty p shells aren't projected on, so their neighbours' counts and shares take in part of that weight.", "These states are calculated without spin–orbit coupling, which would split Tl 6p."], "values": {"filled_shells": {"Zr 4d": {"electrons_per_atom": 3.5, "centre_eV": -1.47, "lower_mark_eV": -5.0, "upper_mark_eV": -0.3}, "Cd 4d": {"electrons_per_atom": 9.9, "centre_eV": -9.05, "lower_mark_eV": -9.2, "upper_mark_eV": -8.9}, "Tl 6s": {"electrons_per_atom": 1.5, "centre_eV": -7.15, "lower_mark_eV": -9.2, "upper_mark_eV": -3.7}, "Tl 6p": {"electrons_per_atom": 2.9, "centre_eV": -2.56, "lower_mark_eV": -5.7, "upper_mark_eV": -0.8}}, "states_at_the_fermi_level_per_eV_per_atom": 0.38, "mean_states_per_eV_per_atom_in_ranges_from_the_fermi_level": {"−1.5 to 0 eV": 0.63, "−0.3 to 0 eV": 0.4, "0 to 0.3 eV": 0.37, "0 to 1.5 eV": 0.4}, "shares_at_the_fermi_level_percent": {"Zr 4d": 74, "Tl 6p": 11, "Cd 4d": 1, "the rest": 15}, "states_at_the_fermi_level_per_eV_per_atom_of_its_element": {"Zr 4d": 1.12, "Cd 4d": 0.011, "Tl 6s": 0.004, "Tl 6p": 0.16}}, "structure": {"cell": {"a": 4.292, "b": 4.424, "c": 4.535}, "sites": [["Mg", "1a", 0, 0, 0], ["Zr", "1g", 0, 0.5, 0.5], ["Cd", "1f", 0.5, 0.5, 0], ["Tl", "1d", 0.5, 0, 0.5]], "relaxed_in": "r²SCAN", "starting_structure": "a calculated one from the Alexandria database"}, "ground_state": {"method": "r²SCAN", "program": "our DFT code", "energy_above_hull_meV_per_atom": 0, "magnetic_order": "none"}, "notes_on_the_results": {"notes": ["Within 1.5 eV of the Fermi level the density of states, per eV and atom and averaged over about 0.1 eV, is highest (0.78) at −0.95 eV. It stays above half of that from −2.23 to −0.12 eV, which reaches beyond those 1.5 eV. Within 1.5 eV of the Fermi level it is lowest (0.25) at +0.90 eV."]}, "run_times": {"this_property": ["Our DFT code, r²SCAN single point with density of states (4 atoms, 8×8×8 k-mesh, 15×15×15 k-mesh for the density of states): 21 s on 4 vCPUs (AMD EPYC)."]}}